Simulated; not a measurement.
{"formula": "CsRuHBr6", "space_group": "P-1", "property": "effective masses", "method": {"name": "r²SCAN+rVV10 without spin–orbit coupling or phonons, as the bare bands' conductivity masses, averaged over each edge's carriers at 300 K", "program": "The DFT code and BoltzTraP2 26.3.1"}, "notes": ["A carrier's mass is the harmonic mean over directions.", "The distance to the next band is the least at one k-point, among the states within 0.1 eV of the edge.", "The moments are held in their order, which a real crystal may have lost at 300 K. Another order, even of nearly the same energy, can halve or double a heavy mass.", "Values are capped at 50 mₑ. A heavier mass is only rough, and the interpolation's noise can make it far too light.", "The remaining notes are on the crystal's structure and ground state.", "Without a U, the gap in r²SCAN+rVV10 of a compound with moments on an open d shell can be several times too narrow.", "r²SCAN+rVV10 can choose the wrong magnetic order, or give one to a crystal that really has none."], "caution": "Some of these results are doubtful; see the notes after them.", "values": {"electron_mass_mₑ": 38, "electron_masses_by_direction_mₑ": {"at 13° from [01−1]": 30, "at 20° from [1−1−1]": 35, "at 16° from [111]": "over 50"}, "electron_density_of_states_mass_mₑ": 9.7, "effective_density_of_conduction_states_at_300_K_per_cm3": 7.6e+20, "distance_to_the_next_conduction_band_of_its_spin_eV": 0.13, "hole_mass_mₑ": 6.9, "hole_masses_by_direction_mₑ": {"at 17° from the normal to the ac plane": 3.5, "at 15° from [11−1]": 8.4, "at 15° from [101]": 27}, "hole_density_of_states_mass_mₑ": 6.0, "effective_density_of_valence_states_at_300_K_per_cm3": 3.7e+20, "distance_to_the_next_valence_band_of_its_spin_eV": 0.21}, "structure": {"cell": {"a": 6.353, "b": 6.831, "c": 6.884, "alpha": 83.61, "beta": 88.37, "gamma": 64.71}, "sites": [["Cs", "1a", 0, 0, 0], ["Ru", "1h", 0.5, 0.5, 0.5], ["H", "1g", 0, 0.5, 0.5], ["Br", "2i", 0.0687, 0.7078, 0.5401], ["Br", "2i", 0.4177, 0.371, 0.2022], ["Br", "2i", 0.4859, 0.1806, 0.7005]], "relaxed_in": "r²SCAN+rVV10", "starting_structure": "a calculated one from the Alexandria database"}, "ground_state": {"method": "r²SCAN+rVV10", "program": "dft", "energy_above_hull_meV_per_atom": 51, "magnetic_order": "antiferromagnetic"}, "notes_on_the_results": {"notes": ["Electrons: 29.5 mₑ at 13° from [01−1], 35.0 at 20° from [1−1−1] and 60 at 16° from [111], with a harmonic mean of 38.0. Their density-of-states mass, with all bands and valleys, is 9.71 mₑ. At the edge's own wavevector, the next band of its spin lies 0.17 eV higher. Among the states within 0.1 eV of the edge, that vertical distance falls to about 0.13 eV.", "The gap of these bands, 0.44 eV, is well under HSE06's, 1.48, so their edges may be other states than the real ones, or have other shapes.", "The magnetic cell is twice as large as the crystal's primitive cell. That folds the bands, so the next band can be the same one, brought from another wavevector.", "The remaining notes are on the crystal's structure and ground state.", "The crystal's relaxation began in space group P1 with 9 atoms in the primitive cell, and ended within 0.03 Å of the higher symmetry of space group P-1.", "The ground state leaves out spin–orbit coupling, which is strong on Ru, and can change or remove the moments, and with them the order and any gap."], "on_the_method": {"known_error": "We have no test on magnets or on bands as narrow as its electrons' and holes', whose masses depend strongly on the functional, and whose real carriers often hop as small polarons."}}, "run_times": {"this_property": ["r²SCAN+rVV10 single point with band energies, 4 runs (18 atoms, 84 k-points, spin-polarised): from 67 s (bands at 51 k-points) to 4.7 min (bands at 320 k-points) on 16 vCPUs (Intel Xeon), summing to 10 min.", "BoltzTraP2, band interpolation and Boltzmann transport (18 atoms, 12 bands, 305 irreducible k-points): 6 s on 4 vCPUs (AMD EPYC).", "Together these used 2.7 vCPU-hours."]}}